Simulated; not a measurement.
{"series": "a molecule that passivates one dangling bond and frees an H atom (at H102, a dangling bond on Si, backed by one Ge, one O and one Si) in a stack of HfO₂/SiO₂ on Si₀.₇₅Ge₀.₂₅(001), by the molecule", "what_changes": "the molecule", "about": "These values are gathered from the members' own records, and the series may have further members that aren't given here. A pair of members is compared in the methods that have both. The methods disagree on it if two put it in opposite orders, each by more than any stated margin, and it's otherwise too close to tell if one is within that margin. Signs are counted likewise. A percentage is null where the mean size is within the margin. Agreement between methods doesn't show that they're right.", "quantities": [{"quantity": "the reaction energy, in eV", "methods_and_checks": ["Plane-wave PAW DFT, with waves that fade out about a cutoff of 510 eV and end at 561, the one k-point (¼, ¼, ¼) and 0.01 eV of Gaussian smearing. A learned potential proposed each route, and r²SCAN and HSE06 each relaxed its ends and its elastic band, unless a member's note says otherwise. The other hybrids are single points on HSE06's path, and the other functionals on r²SCAN's. Each member has its own lowest route, so the partner atoms can differ, as well as what the series changes. A route has a start and an end. Each is this route's own local minimum, with the reactants or the products side by side, and their lowest form can lie well under it. A site alone was relaxed once from the clean stack's structure, with no search for lower forms. Against 10 measured activation energies of H₂'s reaction with dangling bonds and of the H's loss, with zero-point terms, HSE06 was 0.35 eV off on average (16% of their size). That missed our marks, but beat predicting no change between like cases. The others' mean misses were: HISS 0.36 eV (17%), r²SCAN 0.39 eV (18%). At the Si and Ge of a channel, its barriers counted from H₂ in the gas were on average 0.33 eV too low (21%), and its energies to free an H atom 0.48 eV too high (18%). Some of the measured barriers count from H₂ dissolved in the oxide, which could move that first error by 0.1 eV (6%) either way. Those are all in Si, SiGe, SiC or SiO₂, and no other material's, passivant's or step's energy was checked."], "members": [{"member": "HCl", "note": "In r²SCAN the molecule starts bonded to Hf140, 0.72 eV under the separated parts, so the barrier from the start includes freeing it from there. In r²SCAN the H that is given off ends bonded to Si84, and not as a free atom. In r²SCAN the program warned that an end may lie above its minimum, which would make the barrier from it too low. The hybrids' values are single points on r²SCAN's path. In r²SCAN another route's end, with the products placed otherwise, lies 0.81 eV under this one's, so the barrier from there is that much higher.", "HSE06": 0.66, "HISS": 0.68, "LC-ωPBE": 0.69, "r²SCAN": 0.58, "r²SCAN+rVV10": 0.58, "RPBE": 0.88}, {"member": "HF", "note": "In HSE06 and r²SCAN the H that is given off ends bonded to Si84, and not as a free atom. In HSE06 the program warned that an end may lie above its minimum, which would make the barrier from it too low. In r²SCAN another route's start, with the reactants placed otherwise, lies 0.78 eV under this one's, so the barrier from there is that much higher.", "HSE06": -0.8, "HISS": -0.84, "LC-ωPBE": -0.81, "r²SCAN": -0.91, "r²SCAN+rVV10": -0.89, "RPBE": -0.71}, {"member": "H₂", "note": "In HSE06 and r²SCAN the H that is given off ends bonded to Si84, and not as a free atom.", "HSE06": 0.01, "HISS": 0.01, "LC-ωPBE": 0.02}, {"member": "H₂O", "note": "In HSE06 and r²SCAN the H that is given off ends bonded to Si83, and not as a free atom. In HSE06 and r²SCAN the program warned that an end may lie above its minimum, which would make the barrier from it too low. In HSE06 the path dips at least 0.12 eV under its start on that side of the top, so the barrier from that dip is higher. In HSE06 the path dips at least 0.16 eV under its end on that side of the top, so the barrier from that dip is higher. In r²SCAN the path dips at least 0.06 eV under its start on that side of the top, so the barrier from that dip is higher. In r²SCAN another route's end, with the products placed otherwise, lies 0.27 eV under this one's, so the barrier from there is that much higher.", "HSE06": -0.16, "HISS": -0.13, "LC-ωPBE": -0.13, "r²SCAN": -0.26, "r²SCAN+rVV10": -0.25, "RPBE": -0.17}, {"member": "H₂S", "note": "In HSE06 and r²SCAN the H that is given off ends bonded to Si76, and not as a free atom. In HSE06 the program warned that an end may lie above its minimum, which would make the barrier from it too low. In HSE06 and r²SCAN the top is that of the reactants' approach, and S290–H292 breaks between later images, so no rates are given. In HSE06 the path passes a well of at least 0.25 eV, so it is more than one step, and only one of its tops was climbed. In HSE06 the path dips at least 0.05 eV under its end on that side of the top, so the barrier from that dip is higher. In r²SCAN the path passes a well of at least 0.27 eV, so it is more than one step, and only one of its tops was climbed. ", "HSE06": 0.02, "HISS": 0.16, "LC-ωPBE": 0.16, "r²SCAN": 0.0, "r²SCAN+rVV10": 0.0, "RPBE": -0.11}], "agreement": {"margin": 0.05, "all methods": {"on_each_member's_sign": {"agree": 3, "disagree": 1, "too_close_to_tell": 1}, "on_each_pair's_order": {"agree": 9, "disagree": 0, "too_close_to_tell": 1}}, "HISS against HSE06": {"on_each_member's_sign": {"agree": 3, "disagree": 0, "too_close_to_tell": 2}, "on_each_pair's_order": {"agree": 9, "disagree": 0, "too_close_to_tell": 1}, "mean_difference": 0.03, "mean_absolute_difference_as_percent_of_the_mean_size": 13.9, "mean_absolute_difference_in_changes_between_members_as_percent_of_their_mean_size": 12.6}, "LC-ωPBE against HSE06": {"on_each_member's_sign": {"agree": 3, "disagree": 0, "too_close_to_tell": 2}, "on_each_pair's_order": {"agree": 9, "disagree": 0, "too_close_to_tell": 1}, "mean_difference": 0.04, "mean_absolute_difference_as_percent_of_the_mean_size": 13.3, "mean_absolute_difference_in_changes_between_members_as_percent_of_their_mean_size": 10.3}, "r²SCAN against HSE06": {"on_each_member's_sign": {"agree": 3, "disagree": 0, "too_close_to_tell": 1}, "on_each_pair's_order": {"agree": 6, "disagree": 0}, "mean_difference": -0.0775, "mean_absolute_difference_as_percent_of_the_mean_size": 18.9, "mean_absolute_difference_in_changes_between_members_as_percent_of_their_mean_size": 6.4}, "r²SCAN+rVV10 against HSE06": {"on_each_member's_sign": {"agree": 3, "disagree": 0, "too_close_to_tell": 1}, "on_each_pair's_order": {"agree": 6, "disagree": 0}, "mean_difference": -0.07, "mean_absolute_difference_as_percent_of_the_mean_size": 17.1, "mean_absolute_difference_in_changes_between_members_as_percent_of_their_mean_size": 4.8}, "RPBE against HSE06": {"on_each_member's_sign": {"agree": 3, "disagree": 0, "too_close_to_tell": 1}, "on_each_pair's_order": {"agree": 6, "disagree": 0}, "mean_difference": 0.0425, "mean_absolute_difference_as_percent_of_the_mean_size": 27.4, "mean_absolute_difference_in_changes_between_members_as_percent_of_their_mean_size": 25.2}}}, {"quantity": "the reaction energy between the separated reactants and products, in eV", "methods_and_checks": ["Plane-wave PAW DFT, with waves that fade out about a cutoff of 510 eV and end at 561, the one k-point (¼, ¼, ¼) and 0.01 eV of Gaussian smearing. A learned potential proposed each route, and r²SCAN and HSE06 each relaxed its ends and its elastic band, unless a member's note says otherwise. The other hybrids are single points on HSE06's path, and the other functionals on r²SCAN's. Each member has its own lowest route, so the partner atoms can differ, as well as what the series changes. A route has a start and an end. Each is this route's own local minimum, with the reactants or the products side by side, and their lowest form can lie well under it. A site alone was relaxed once from the clean stack's structure, with no search for lower forms. Against 10 measured activation energies of H₂'s reaction with dangling bonds and of the H's loss, with zero-point terms, HSE06 was 0.35 eV off on average (16% of their size). That missed our marks, but beat predicting no change between like cases. The others' mean misses were: HISS 0.36 eV (17%), r²SCAN 0.39 eV (18%). At the Si and Ge of a channel, its barriers counted from H₂ in the gas were on average 0.33 eV too low (21%), and its energies to free an H atom 0.48 eV too high (18%). Some of the measured barriers count from H₂ dissolved in the oxide, which could move that first error by 0.1 eV (6%) either way. Those are all in Si, SiGe, SiC or SiO₂, and no other material's, passivant's or step's energy was checked."], "members": [{"member": "HCl", "note": "In r²SCAN the molecule starts bonded to Hf140, 0.72 eV under the separated parts, so the barrier from the start includes freeing it from there. In r²SCAN the H that is given off ends bonded to Si84, and not as a free atom. In r²SCAN the program warned that an end may lie above its minimum, which would make the barrier from it too low. The hybrids' values are single points on r²SCAN's path. In r²SCAN another route's end, with the products placed otherwise, lies 0.81 eV under this one's, so the barrier from there is that much higher.", "HSE06": 0.79, "HISS": 0.65, "LC-ωPBE": 0.6, "r²SCAN": 0.65, "r²SCAN+rVV10": 0.42, "RPBE": 1.35}, {"member": "HF", "note": "In HSE06 and r²SCAN the H that is given off ends bonded to Si84, and not as a free atom. In HSE06 the program warned that an end may lie above its minimum, which would make the barrier from it too low. In r²SCAN another route's start, with the reactants placed otherwise, lies 0.78 eV under this one's, so the barrier from there is that much higher.", "HSE06": -0.01, "HISS": -0.14, "LC-ωPBE": -0.2, "r²SCAN": -0.13, "r²SCAN+rVV10": -0.21, "RPBE": 0.32}, {"member": "H₂", "note": "In HSE06 and r²SCAN the H that is given off ends bonded to Si84, and not as a free atom.", "HSE06": 1.02, "HISS": 0.93, "LC-ωPBE": 0.88, "r²SCAN": 1.13, "r²SCAN+rVV10": 1.1, "RPBE": 1.28}], "agreement": {"margin": 0.05, "all methods": {"on_each_member's_sign": {"agree": 2, "disagree": 1}, "on_each_pair's_order": {"agree": 2, "disagree": 1}}, "HISS against HSE06": {"on_each_member's_sign": {"agree": 2, "disagree": 0, "too_close_to_tell": 1}, "on_each_pair's_order": {"agree": 3, "disagree": 0}, "mean_difference": -0.12, "mean_absolute_difference_as_percent_of_the_mean_size": 19.8, "mean_absolute_difference_in_changes_between_members_as_percent_of_their_mean_size": 4.9}, "LC-ωPBE against HSE06": {"on_each_member's_sign": {"agree": 2, "disagree": 0, "too_close_to_tell": 1}, "on_each_pair's_order": {"agree": 3, "disagree": 0}, "mean_difference": -0.173, "mean_absolute_difference_as_percent_of_the_mean_size": 28.6, "mean_absolute_difference_in_changes_between_members_as_percent_of_their_mean_size": 4.9}, "r²SCAN against HSE06": {"on_each_member's_sign": {"agree": 2, "disagree": 0, "too_close_to_tell": 1}, "on_each_pair's_order": {"agree": 3, "disagree": 0}, "mean_difference": -0.05, "mean_absolute_difference_as_percent_of_the_mean_size": 20.3, "mean_absolute_difference_in_changes_between_members_as_percent_of_their_mean_size": 24.3}, "r²SCAN+rVV10 against HSE06": {"on_each_member's_sign": {"agree": 2, "disagree": 0, "too_close_to_tell": 1}, "on_each_pair's_order": {"agree": 3, "disagree": 0}, "mean_difference": -0.163, "mean_absolute_difference_as_percent_of_the_mean_size": 35.7, "mean_absolute_difference_in_changes_between_members_as_percent_of_their_mean_size": 43.7}, "RPBE against HSE06": {"on_each_member's_sign": {"agree": 2, "disagree": 0, "too_close_to_tell": 1}, "on_each_pair's_order": {"agree": 2, "disagree": 1}, "mean_difference": 0.383, "mean_absolute_difference_as_percent_of_the_mean_size": 63.2, "mean_absolute_difference_in_changes_between_members_as_percent_of_their_mean_size": 29.1}}}, {"quantity": "the barrier from the start, in eV", "methods_and_checks": ["Plane-wave PAW DFT, with waves that fade out about a cutoff of 510 eV and end at 561, the one k-point (¼, ¼, ¼) and 0.01 eV of Gaussian smearing. A learned potential proposed each route, and r²SCAN and HSE06 each relaxed its ends and its elastic band, unless a member's note says otherwise. The other hybrids are single points on HSE06's path, and the other functionals on r²SCAN's. Each member has its own lowest route, so the partner atoms can differ, as well as what the series changes. A route has a start and an end. Each is this route's own local minimum, with the reactants or the products side by side, and their lowest form can lie well under it. A site alone was relaxed once from the clean stack's structure, with no search for lower forms. Against 10 measured activation energies of H₂'s reaction with dangling bonds and of the H's loss, with zero-point terms, HSE06 was 0.35 eV off on average (16% of their size). That missed our marks, but beat predicting no change between like cases. The others' mean misses were: HISS 0.36 eV (17%), r²SCAN 0.39 eV (18%). At the Si and Ge of a channel, its barriers counted from H₂ in the gas were on average 0.33 eV too low (21%), and its energies to free an H atom 0.48 eV too high (18%). Some of the measured barriers count from H₂ dissolved in the oxide, which could move that first error by 0.1 eV (6%) either way. Those are all in Si, SiGe, SiC or SiO₂, and no other material's, passivant's or step's energy was checked."], "members": [{"member": "HF", "note": "In HSE06 and r²SCAN the H that is given off ends bonded to Si84, and not as a free atom. In HSE06 the program warned that an end may lie above its minimum, which would make the barrier from it too low. In r²SCAN another route's start, with the reactants placed otherwise, lies 0.78 eV under this one's, so the barrier from there is that much higher.", "HSE06": 1.0, "HISS": 1.18, "LC-ωPBE": 1.36, "r²SCAN": 0.95, "r²SCAN+rVV10": 0.94, "RPBE": 0.83}, {"member": "H₂", "note": "In HSE06 and r²SCAN the H that is given off ends bonded to Si84, and not as a free atom.", "HSE06": 0.86, "HISS": 1.03, "LC-ωPBE": 1.15, "r²SCAN": 0.81, "r²SCAN+rVV10": 0.8, "RPBE": 0.77}, {"member": "H₂O", "note": "In HSE06 and r²SCAN the H that is given off ends bonded to Si83, and not as a free atom. In HSE06 and r²SCAN the program warned that an end may lie above its minimum, which would make the barrier from it too low. In HSE06 the path dips at least 0.12 eV under its start on that side of the top, so the barrier from that dip is higher. In HSE06 the path dips at least 0.16 eV under its end on that side of the top, so the barrier from that dip is higher. In r²SCAN the path dips at least 0.06 eV under its start on that side of the top, so the barrier from that dip is higher. In r²SCAN another route's end, with the products placed otherwise, lies 0.27 eV under this one's, so the barrier from there is that much higher.", "HSE06": 0.44, "HISS": 0.58, "LC-ωPBE": 0.66, "r²SCAN": 0.37, "r²SCAN+rVV10": 0.36, "RPBE": 0.37}, {"member": "H₂S", "note": "In HSE06 and r²SCAN the H that is given off ends bonded to Si76, and not as a free atom. In HSE06 the program warned that an end may lie above its minimum, which would make the barrier from it too low. In HSE06 and r²SCAN the top is that of the reactants' approach, and S290–H292 breaks between later images, so no rates are given. In HSE06 the path passes a well of at least 0.25 eV, so it is more than one step, and only one of its tops was climbed. In HSE06 the path dips at least 0.05 eV under its end on that side of the top, so the barrier from that dip is higher. In r²SCAN the path passes a well of at least 0.27 eV, so it is more than one step, and only one of its tops was climbed. ", "HSE06": 0.35, "HISS": 0.48, "LC-ωPBE": 0.54, "r²SCAN": 0.32, "r²SCAN+rVV10": 0.31, "RPBE": 0.16}], "agreement": {"margin": 0.05, "all methods": {"on_each_member's_sign": {"agree": 4, "disagree": 0}, "on_each_pair's_order": {"agree": 5, "disagree": 0, "too_close_to_tell": 1}}, "HISS against HSE06": {"on_each_member's_sign": {"agree": 4, "disagree": 0}, "on_each_pair's_order": {"agree": 6, "disagree": 0}, "mean_difference": 0.155, "mean_absolute_difference_as_percent_of_the_mean_size": 23.4, "mean_absolute_difference_in_changes_between_members_as_percent_of_their_mean_size": 7.6}, "LC-ωPBE against HSE06": {"on_each_member's_sign": {"agree": 4, "disagree": 0}, "on_each_pair's_order": {"agree": 6, "disagree": 0}, "mean_difference": 0.265, "mean_absolute_difference_as_percent_of_the_mean_size": 40.0, "mean_absolute_difference_in_changes_between_members_as_percent_of_their_mean_size": 24.5}, "r²SCAN against HSE06": {"on_each_member's_sign": {"agree": 4, "disagree": 0}, "on_each_pair's_order": {"agree": 5, "disagree": 0, "too_close_to_tell": 1}, "mean_difference": -0.05, "mean_absolute_difference_as_percent_of_the_mean_size": 7.5, "mean_absolute_difference_in_changes_between_members_as_percent_of_their_mean_size": 5.1}, "r²SCAN+rVV10 against HSE06": {"on_each_member's_sign": {"agree": 4, "disagree": 0}, "on_each_pair's_order": {"agree": 5, "disagree": 0, "too_close_to_tell": 1}, "mean_difference": -0.06, "mean_absolute_difference_as_percent_of_the_mean_size": 9.1, "mean_absolute_difference_in_changes_between_members_as_percent_of_their_mean_size": 5.1}, "RPBE against HSE06": {"on_each_member's_sign": {"agree": 4, "disagree": 0}, "on_each_pair's_order": {"agree": 6, "disagree": 0}, "mean_difference": -0.13, "mean_absolute_difference_as_percent_of_the_mean_size": 19.6, "mean_absolute_difference_in_changes_between_members_as_percent_of_their_mean_size": 18.6}}}, {"quantity": "the reverse barrier, in eV", "methods_and_checks": ["Plane-wave PAW DFT, with waves that fade out about a cutoff of 510 eV and end at 561, the one k-point (¼, ¼, ¼) and 0.01 eV of Gaussian smearing. A learned potential proposed each route, and r²SCAN and HSE06 each relaxed its ends and its elastic band, unless a member's note says otherwise. The other hybrids are single points on HSE06's path, and the other functionals on r²SCAN's. Each member has its own lowest route, so the partner atoms can differ, as well as what the series changes. A route has a start and an end. Each is this route's own local minimum, with the reactants or the products side by side, and their lowest form can lie well under it. A site alone was relaxed once from the clean stack's structure, with no search for lower forms. Against 10 measured activation energies of H₂'s reaction with dangling bonds and of the H's loss, with zero-point terms, HSE06 was 0.35 eV off on average (16% of their size). That missed our marks, but beat predicting no change between like cases. The others' mean misses were: HISS 0.36 eV (17%), r²SCAN 0.39 eV (18%). At the Si and Ge of a channel, its barriers counted from H₂ in the gas were on average 0.33 eV too low (21%), and its energies to free an H atom 0.48 eV too high (18%). Some of the measured barriers count from H₂ dissolved in the oxide, which could move that first error by 0.1 eV (6%) either way. Those are all in Si, SiGe, SiC or SiO₂, and no other material's, passivant's or step's energy was checked."], "members": [{"member": "HF", "note": "In HSE06 and r²SCAN the H that is given off ends bonded to Si84, and not as a free atom. In HSE06 the program warned that an end may lie above its minimum, which would make the barrier from it too low. In r²SCAN another route's start, with the reactants placed otherwise, lies 0.78 eV under this one's, so the barrier from there is that much higher.", "HSE06": 1.8, "HISS": 2.01, "LC-ωPBE": 2.17, "r²SCAN": 1.86, "r²SCAN+rVV10": 1.83, "RPBE": 1.54}, {"member": "H₂", "note": "In HSE06 and r²SCAN the H that is given off ends bonded to Si84, and not as a free atom.", "HSE06": 0.85, "HISS": 1.02, "LC-ωPBE": 1.13}, {"member": "H₂O", "note": "In HSE06 and r²SCAN the H that is given off ends bonded to Si83, and not as a free atom. In HSE06 and r²SCAN the program warned that an end may lie above its minimum, which would make the barrier from it too low. In HSE06 the path dips at least 0.12 eV under its start on that side of the top, so the barrier from that dip is higher. In HSE06 the path dips at least 0.16 eV under its end on that side of the top, so the barrier from that dip is higher. In r²SCAN the path dips at least 0.06 eV under its start on that side of the top, so the barrier from that dip is higher. In r²SCAN another route's end, with the products placed otherwise, lies 0.27 eV under this one's, so the barrier from there is that much higher.", "HSE06": 0.6, "HISS": 0.71, "LC-ωPBE": 0.79, "r²SCAN": 0.62, "r²SCAN+rVV10": 0.6, "RPBE": 0.54}, {"member": "H₂S", "note": "In HSE06 and r²SCAN the H that is given off ends bonded to Si76, and not as a free atom. In HSE06 the program warned that an end may lie above its minimum, which would make the barrier from it too low. In HSE06 and r²SCAN the top is that of the reactants' approach, and S290–H292 breaks between later images, so no rates are given. In HSE06 the path passes a well of at least 0.25 eV, so it is more than one step, and only one of its tops was climbed. In HSE06 the path dips at least 0.05 eV under its end on that side of the top, so the barrier from that dip is higher. In r²SCAN the path passes a well of at least 0.27 eV, so it is more than one step, and only one of its tops was climbed. ", "HSE06": 0.33, "HISS": 0.33, "LC-ωPBE": 0.37, "r²SCAN": 0.32, "r²SCAN+rVV10": 0.32, "RPBE": 0.26}, {"member": "NH₃", "note": "In HSE06 and r²SCAN the step between the relaxed ends differs from its name, as Si91–N290 is bonded at both ends. In HSE06 and r²SCAN the H that is given off ends bonded to Si84, and not as a free atom. In r²SCAN another route's end, with the products placed otherwise, lies 0.90 eV under this one's, so the barrier from there is that much higher.", "HSE06": 0.23, "HISS": 0.36, "LC-ωPBE": 0.42, "r²SCAN": 0.24, "r²SCAN+rVV10": 0.23, "RPBE": 0.11}], "agreement": {"margin": 0.05, "all methods": {"on_each_member's_sign": {"agree": 5, "disagree": 0}, "on_each_pair's_order": {"agree": 9, "disagree": 0, "too_close_to_tell": 1}}, "HISS against HSE06": {"on_each_member's_sign": {"agree": 5, "disagree": 0}, "on_each_pair's_order": {"agree": 9, "disagree": 0, "too_close_to_tell": 1}, "mean_difference": 0.124, "mean_absolute_difference_as_percent_of_the_mean_size": 16.3, "mean_absolute_difference_in_changes_between_members_as_percent_of_their_mean_size": 13.1}, "LC-ωPBE against HSE06": {"on_each_member's_sign": {"agree": 5, "disagree": 0}, "on_each_pair's_order": {"agree": 9, "disagree": 0, "too_close_to_tell": 1}, "mean_difference": 0.214, "mean_absolute_difference_as_percent_of_the_mean_size": 28.1, "mean_absolute_difference_in_changes_between_members_as_percent_of_their_mean_size": 20.5}, "r²SCAN against HSE06": {"on_each_member's_sign": {"agree": 4, "disagree": 0}, "on_each_pair's_order": {"agree": 6, "disagree": 0}, "mean_difference": 0.02, "mean_absolute_difference_as_percent_of_the_mean_size": 3.4, "mean_absolute_difference_in_changes_between_members_as_percent_of_their_mean_size": 4.4}, "r²SCAN+rVV10 against HSE06": {"on_each_member's_sign": {"agree": 4, "disagree": 0}, "on_each_pair's_order": {"agree": 6, "disagree": 0}, "mean_difference": 0.005, "mean_absolute_difference_as_percent_of_the_mean_size": 1.4, "mean_absolute_difference_in_changes_between_members_as_percent_of_their_mean_size": 2.4}, "RPBE against HSE06": {"on_each_member's_sign": {"agree": 4, "disagree": 0}, "on_each_pair's_order": {"agree": 6, "disagree": 0}, "mean_difference": -0.128, "mean_absolute_difference_as_percent_of_the_mean_size": 17.2, "mean_absolute_difference_in_changes_between_members_as_percent_of_their_mean_size": 13.1}}}, {"quantity": "the top's height over the separated reactants, with the site neutral, any molecule in the gas and any carrier at the band edge of Si₀.₇₅Ge₀.₂₅, in eV", "methods_and_checks": ["Plane-wave PAW DFT, with waves that fade out about a cutoff of 510 eV and end at 561, the one k-point (¼, ¼, ¼) and 0.01 eV of Gaussian smearing. A learned potential proposed each route, and r²SCAN and HSE06 each relaxed its ends and its elastic band, unless a member's note says otherwise. The other hybrids are single points on HSE06's path, and the other functionals on r²SCAN's. Each member has its own lowest route, so the partner atoms can differ, as well as what the series changes. A route has a start and an end. Each is this route's own local minimum, with the reactants or the products side by side, and their lowest form can lie well under it. A site alone was relaxed once from the clean stack's structure, with no search for lower forms. Against 10 measured activation energies of H₂'s reaction with dangling bonds and of the H's loss, with zero-point terms, HSE06 was 0.35 eV off on average (16% of their size). That missed our marks, but beat predicting no change between like cases. The others' mean misses were: HISS 0.36 eV (17%), r²SCAN 0.39 eV (18%). At the Si and Ge of a channel, its barriers counted from H₂ in the gas were on average 0.33 eV too low (21%), and its energies to free an H atom 0.48 eV too high (18%). Some of the measured barriers count from H₂ dissolved in the oxide, which could move that first error by 0.1 eV (6%) either way. Those are all in Si, SiGe, SiC or SiO₂, and no other material's, passivant's or step's energy was checked."], "members": [{"member": "HF", "note": "In HSE06 and r²SCAN the H that is given off ends bonded to Si84, and not as a free atom. In HSE06 the program warned that an end may lie above its minimum, which would make the barrier from it too low. In r²SCAN another route's start, with the reactants placed otherwise, lies 0.78 eV under this one's, so the barrier from there is that much higher.", "HSE06": 0.98, "HISS": 1.12, "LC-ωPBE": 1.33, "r²SCAN": 0.74, "r²SCAN+rVV10": 0.57, "RPBE": 1.12}, {"member": "H₂", "note": "In HSE06 and r²SCAN the H that is given off ends bonded to Si84, and not as a free atom.", "HSE06": 1.01, "HISS": 1.14, "LC-ωPBE": 1.29, "r²SCAN": 0.89, "r²SCAN+rVV10": 0.79, "RPBE": 1.15}, {"member": "H₂O", "note": "In HSE06 and r²SCAN the H that is given off ends bonded to Si83, and not as a free atom. In HSE06 and r²SCAN the program warned that an end may lie above its minimum, which would make the barrier from it too low. In HSE06 the path dips at least 0.12 eV under its start on that side of the top, so the barrier from that dip is higher. In HSE06 the path dips at least 0.16 eV under its end on that side of the top, so the barrier from that dip is higher. In r²SCAN the path dips at least 0.06 eV under its start on that side of the top, so the barrier from that dip is higher. In r²SCAN another route's end, with the products placed otherwise, lies 0.27 eV under this one's, so the barrier from there is that much higher.", "HSE06": 0.53, "HISS": 0.61, "LC-ωPBE": 0.73, "r²SCAN": 0.24, "r²SCAN+rVV10": 0.03, "RPBE": 0.89}, {"member": "H₂S", "note": "In HSE06 and r²SCAN the H that is given off ends bonded to Si76, and not as a free atom. In HSE06 the program warned that an end may lie above its minimum, which would make the barrier from it too low. In HSE06 and r²SCAN the top is that of the reactants' approach, and S290–H292 breaks between later images, so no rates are given. In HSE06 the path passes a well of at least 0.25 eV, so it is more than one step, and only one of its tops was climbed. In HSE06 the path dips at least 0.05 eV under its end on that side of the top, so the barrier from that dip is higher. In r²SCAN the path passes a well of at least 0.27 eV, so it is more than one step, and only one of its tops was climbed. ", "HSE06": 1.33, "HISS": 1.37, "LC-ωPBE": 1.49, "r²SCAN": 1.03, "r²SCAN+rVV10": 0.67, "RPBE": 1.87}, {"member": "NH₃", "note": "In HSE06 and r²SCAN the step between the relaxed ends differs from its name, as Si91–N290 is bonded at both ends. In HSE06 and r²SCAN the H that is given off ends bonded to Si84, and not as a free atom. In r²SCAN another route's end, with the products placed otherwise, lies 0.90 eV under this one's, so the barrier from there is that much higher.", "HSE06": 0.59, "HISS": 0.67, "LC-ωPBE": 0.78, "r²SCAN": 0.3, "r²SCAN+rVV10": 0.04, "RPBE": 1.04}], "agreement": {"margin": 0.05, "all methods": {"on_each_member's_sign": {"agree": 3, "disagree": 0, "too_close_to_tell": 2}, "on_each_pair's_order": {"agree": 7, "disagree": 1, "too_close_to_tell": 2}}, "HISS against HSE06": {"on_each_member's_sign": {"agree": 5, "disagree": 0}, "on_each_pair's_order": {"agree": 9, "disagree": 0, "too_close_to_tell": 1}, "mean_difference": 0.094, "mean_absolute_difference_as_percent_of_the_mean_size": 10.6, "mean_absolute_difference_in_changes_between_members_as_percent_of_their_mean_size": 12.4}, "LC-ωPBE against HSE06": {"on_each_member's_sign": {"agree": 5, "disagree": 0}, "on_each_pair's_order": {"agree": 8, "disagree": 0, "too_close_to_tell": 2}, "mean_difference": 0.236, "mean_absolute_difference_as_percent_of_the_mean_size": 26.6, "mean_absolute_difference_in_changes_between_members_as_percent_of_their_mean_size": 23.3}, "r²SCAN against HSE06": {"on_each_member's_sign": {"agree": 5, "disagree": 0}, "on_each_pair's_order": {"agree": 9, "disagree": 0, "too_close_to_tell": 1}, "mean_difference": -0.248, "mean_absolute_difference_as_percent_of_the_mean_size": 27.9, "mean_absolute_difference_in_changes_between_members_as_percent_of_their_mean_size": 20.3}, "r²SCAN+rVV10 against HSE06": {"on_each_member's_sign": {"agree": 3, "disagree": 0, "too_close_to_tell": 2}, "on_each_pair's_order": {"agree": 7, "disagree": 1, "too_close_to_tell": 2}, "mean_difference": -0.468, "mean_absolute_difference_as_percent_of_the_mean_size": 52.7, "mean_absolute_difference_in_changes_between_members_as_percent_of_their_mean_size": 50.5}, "RPBE against HSE06": {"on_each_member's_sign": {"agree": 5, "disagree": 0}, "on_each_pair's_order": {"agree": 9, "disagree": 0, "too_close_to_tell": 1}, "mean_difference": 0.326, "mean_absolute_difference_as_percent_of_the_mean_size": 36.7, "mean_absolute_difference_in_changes_between_members_as_percent_of_their_mean_size": 55.0}}}]}